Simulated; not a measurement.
{"formula": "K7LiSi8", "space_group": "Pa-3", "property": "band gap", "method": {"name": "HSE06, without phonons or spin–orbit coupling, but for the values that name the coupling", "program": "dft", "known_error": "In our tests on 150 semiconductors to which it gave 1 to 4 eV, HSE06 missed the measured gap by 0.3 eV on average, and was up to about 1 eV too narrow in ionic ones."}, "notes": ["HSE06's band edges were sought on its k-mesh, at points where the ground state's bands lie at or near their edges, and where its own levels pointed to a narrower gap. So a place that symmetry doesn't fix is usually taken from those bands, and is only rough.", "Coordinates of k are in the reciprocal axes of the conventional cell."], "values": {"band_gap_eV": 2.3, "gap_type": "indirect", "valence_top_at": "near k = (0.24, 0.04, 0.01)", "conduction_bottom_at": "near k = (0.33, 0.33, 0.33)", "least_direct_gap_eV": 2.36, "least_direct_gap_at": "near k = (0.29, 0.28, 0.26)", "band_gap_with_spin_orbit_eV": 2.3}, "structure": {"cell": {"a": 12.494}, "sites": [["K", "4a", 0, 0, 0], ["K", "24d", 0.0432, 0.226, 0.3107], ["Li", "4b", 0.5, 0.5, 0.5], ["Si", "8c", 0.3043, 0.3043, 0.3043], ["Si", "24d", 0.0534, 0.6983, 0.9318]], "relaxed_in": "r²SCAN", "starting_structure": "a calculated one from the Materials Project"}, "ground_state": {"method": "r²SCAN", "program": "dft", "energy_above_hull_meV_per_atom": 0, "band_gap_eV": 2.07, "magnetic_order": "none"}, "notes_on_the_results": {"notes": ["At their nearest, the two edges' k-points lie 0.22 Å⁻¹ apart.", "Spin–orbit coupling doesn't change the gap in r²SCAN on this structure, and so is taken not to change HSE06's."]}, "run_times": {"this_property": ["HSE06 single point with band energies (64 atoms, 4 k-points, bands at 5 k-points): 65 s on 32 vCPUs (AMD EPYC).", "r²SCAN+SOC single point with band energies (64 atoms, 2×2×2 k-mesh, with a search for the band edges over many further k-points): 75 s on 16 vCPUs (AMD EPYC).", "Together these used 55 vCPU-minutes.", "Of these, the runs added for a study of the band edges with spin–orbit coupling (methods run: r²SCAN+SOC) used 20 vCPU-minutes.", "A calculation may also rest on runs that weren't added for it."]}}